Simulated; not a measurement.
{"formula": "Ni3O4", "space_group": "Fd-3m", "property": "surface energy and work function", "of": {"face": "(3 1 1)", "terminations": ["3 O, with O at 0.15 Å beneath it as cut", "Ni, with 3 O at 0.56 Å beneath it as cut"]}, "method": {"name": "r²SCAN on a slab", "program": "dft", "known_error": "In our r²SCAN tests on four faces of Fe and Ni, work functions were 0.25 to 1.0 eV too low, and Fe's mean surface energy matched measurement; other magnets' are untested."}, "notes": ["The slab was started in the crystal's magnetic order, and no other was tried at the face.", "The surface stress is rough: in our test on one face of a metal, it went from 0.8 to 1.9 N/m with the mesh and the thickness.", "The moments are sizes, for each element's outermost atoms, however deep those lie. Each is within a sphere whose radius is about 0.4 of its atom's shortest bond, so a change in that bond at the face changes the value by that alone.", "The cut breaks 20.2 Ni–O (1.87 to 1.96 Å) bonds per nm², for the two new faces together.", "The slab's two sides differ, so its energy and stress are their means, and any pair of numbers is in the order of the terminations.", "The slab's atoms weren't shaken in DFT, so any distortion that orders the orbitals at the face may have been missed. In our tests with a U on six faces whose ions have a choice of orbitals, shaking lowered two surface energies, by 12 and 23%.", "The slab is bare and stoichiometric. A learned potential (PET-OMat) chose its cut and starting positions, from which r²SCAN relaxed it, with its middle held. A reconstruction may have been missed, and no other thickness was tried.", "The remaining notes are on the crystal's structure and ground state.", "Without a U, r²SCAN can turn an insulating oxide or halide with moments into a metal.", "r²SCAN can give a metal moments that are too large, or that the real one lacks, and can choose the wrong order."], "caution": "Some of these results are doubtful; see the notes after them.", "structure": {"origin_choice": 2, "cell": {"a": 8.111}, "sites": [["Ni", "8a", 0.125, 0.125, 0.125], ["Ni", "16d", 0.5, 0.5, 0.5], ["O", "32e", 0.2583, 0.2583, 0.2583]], "relaxed_in": "r²SCAN", "starting_structure": "a guess, made by putting other elements into another crystal's structure, and relaxing or resizing it with learned potentials", "slab": {"atoms": 70, "thickness_A": 12.2, "surface_cell": {"a": 5.74, "b": 9.93, "gamma": 106.8}}}, "values": {"mean_surface_energy_J_per_m2": 1.42, "work_function_eV": [5.84, 5.04], "mean_tensile_surface_stress_averaged_over_directions_N_per_m": 1.1, "outer_atoms_move_out_from_slab_middle_A": [{"O": -0.11}, {"Ni": -0.3}], "moment_within_spheres_of_topmost_atoms_μB": [{"Ni": 1.5}, {"Ni": 1.3}], "their_moment_within_spheres_in_the_crystal_μB": [{"Ni": 1.7}, {"Ni": 1.1}]}, "ground_state": {"method": "r²SCAN", "program": "dft", "energy_above_hull_meV_per_atom": 0, "magnetic_order": "ferrimagnetic"}, "notes_on_the_results": {"notes": ["In r²SCAN+U (U = 2.4 eV on Ni) the crystal is a metal. Here it's relaxed and cut without the U, which our slabs keep only for closed shells, or for magnets with a clear gap. The slab's d or f electrons may still have settled in other orbitals than the crystal's, which isn't checked directly.", "Another cut of this face gives 1.45 J/m², as the mean of its two sides.", "The remaining notes are on the crystal's structure and ground state.", "The crystal's relaxation began in space group I4_1/amd with 14 atoms in the primitive cell, and ended within 0.03 Å of the higher symmetry of space group Fd-3m."]}, "run_times": {"this_property": ["The learned potential PET-OMat, first guess at the structure, which DFT may not use (14 atoms): 12 s on 4 vCPUs (Intel Xeon).", "The learned potential PET-OMat, screening and relaxations of candidate slabs, 4 runs: from 1.7 min (at most 96 atoms, 1 face) to 4.8 min (at most 96 atoms, 6 faces) on 16 vCPUs, summing to 12 min.", "r²SCAN relaxation in a fixed cell, 6 runs (spin-polarised, cell with vacuum): from 64 s (42 atoms, 49 k-points, 5 steps) to 5.2 min (70 atoms, 28 k-points, 6 steps) on 16 vCPUs (AMD EPYC), summing to 19 min.", "r²SCAN single point, 11 runs (spin-polarised): from 39 s (14 atoms, 1,600 k-points) to 7.4 min (70 atoms, 60 k-points, cell with vacuum) on 16 vCPUs, summing to 30 min.", "Together these used 16 vCPU-hours.", "These runs were for 6 cuts of its faces together."]}}